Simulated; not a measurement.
{"formula": "Rb2Tl2SnCl6", "space_group": "C2/m", "property": "Mössbauer parameters", "of": {"nucleus": "119Sn"}, "method": {"name": "r²SCAN+rVV10", "program": "our DFT code", "known_error": "In our tests its isomer shifts missed 27 measured ones by 0.12 mm/s on average, and its splittings were typically a quarter off, and too large for tin(II)."}, "notes": ["The parameters are for atoms at rest. Velocities are for the γ ray of 23.87 keV. The splitting has the sign of eQVzz, for the excited level's tabulated quadrupole moment Q of −132 mb (Stone, IAEA, INDC(NDS)-0833, 2021).", "The isomer shift is against CaSnO₃ or SnO₂, from the density at the nucleus by a straight line that is fitted to the measured shifts of 27 sites. How well it ranks similar crystals hasn't been tested.", "Spin–orbit coupling is left out, which can move the gradients at and beside Tl and Sn. In our tests it moved some heavy elements' by next to nothing, and Bi's in Bi₂Se₃ by over half.", "Where the asymmetry is near 1, the signs and Vzz's axis say little.", "The remaining notes are on the crystal's structure and ground state.", "Without spin–orbit coupling, the gap in r²SCAN+rVV10 of a halide of Tl or Pb is typically about 10% too narrow.", "With spin–orbit coupling a gap in r²SCAN+rVV10 is usually too narrow, so it needn't be nearer the real one than the gap without."], "structure": {"cell": {"a": 8.185, "b": 13.16, "c": 7.405, "beta": 109.97}, "sites": [["Rb", "4g", 0, 0.3446, 0], ["Tl", "4h", 0, 0.182, 0.5], ["Sn", "2a", 0, 0, 0], ["Cl", "4i", 0.2003, 0, 0.7507], ["Cl", "8j", 0.2225, 0.1538, 0.2269]], "relaxed_in": "r²SCAN+rVV10", "starting_structure": "a calculated one from the Alexandria database"}, "values": {"sites": {"Sn": {"isomer_shift_mm_per_s": 4.34, "quadrupole_splitting_mm_per_s": -0.06, "Vzz_1e21_V_per_m2": 0.67, "asymmetry": 0.94, "Vzz_axis": "towards a neighbouring Cl"}}}, "ground_state": {"method": "r²SCAN+rVV10", "program": "our DFT code", "energy_above_hull_meV_per_atom": 68, "magnetic_order": "none"}, "repeats": [{"of": "a Mössbauer calculation", "report": ["Mössbauer parameters of ¹¹⁹Sn, by VASP in r²SCAN+rVV10, for the crystal at rest and without moments. Every atom is held where it was in our DFT code's calculation of the quadrupole splitting.", "Sn: quadrupole splitting +0.06 mm/s, from Vzz = −0.63 along b and η = 0.84.", "Vzz is in 10²¹ V/m², and the splitting is for Q = −132 mb.", "Spin–orbit coupling is left out, which can move the gradients at and beside Tl and Sn.", "By ABINIT in r²SCAN, with every atom held where it was in our DFT code's calculation, the isomer shift of ¹¹⁹Sn is +4.38 mm/s at Sn. ABINIT freezes the core electrons, so it has a straight-line calibration of its own, which misses 27 measured sites by 0.12 mm/s on average.", "ABINIT's shift is for our DFT code's structure, and comes from a line of its own, fitted to nearly the same measured crystals. It leaves out the dispersion correction. The number of sites follows from the structure, which the repeat holds, so it isn't checked."]}], "notes_on_the_results": {"notes": ["By Löwdin's projections, Sn's valence shell holds 1.94 s and 1.32 p electrons, of which the p orbital along the axis of Vzz holds 0.43 electrons, and the two across it 0.44 each on average. These counts move charge from anions to cations, so they compare only between sites with like neighbours, and to about 0.03 electron. In our tests an imbalance of under 0.2 electron followed the gradient poorly. In a few test crystals an s electron was worth about +3.6 mm/s of shift, and a p electron −0.4."]}, "run_times": {"this_property": ["Our DFT code, r²SCAN+rVV10 single point with electric field gradients (11 atoms, 5×5×5 k-mesh): 11 s on 16 vCPUs (Intel Xeon).", "Our DFT code, r²SCAN+rVV10 single point (11 atoms, 5×5×5 k-mesh): 20 s on 16 vCPUs (Intel Xeon).", "Together these used 8.3 vCPU-minutes."]}}